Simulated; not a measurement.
{"formula": "Rb5Np2F12", "space_group": "P-1", "property": "orbital make-up of the electronic states", "method": {"name": "r²SCAN+U (U = 1 eV on Np), with Löwdin's projections of the states", "program": "dft", "known_error": "We haven't tested it with a U on an f shell, and without a U another choice of orbitals often changes a share by 10 to 60% of itself, and typically moves a centre by 0.1 eV, or by 0.3 for an early metal's d and 0.7 for a metal's p."}, "notes": ["The DFT code projects the states on free atoms' orbitals, made orthogonal by Löwdin's method, and our own script averages over energy, so counts and shares are approximate.", "A shell's centre is the mean energy of the middle 80% of its filled states, over all its element's atoms, and its marks are the means around their 10% and 90% points. Its count includes its share of the bonds, so a formally empty shell has one too.", "What a shell has below the lowest energy that is counted, as in the 2s bands of N, O and F, is left out, so its count can be short.", "Energies are from the Fermi level, and states are counted down to −12 eV, or −17 for Rb 4p. A shell may have gaps between its marks, so its centre is a mean and needn't be a level. Weight in a distant band can pull a mark far out, and the centre too.", "The U lowers the filled states of the shell that it acts on and raises the empty ones, so these figures depend on its size.", "In reality the 5f states of Np are much changed by spin–orbit coupling and by correlation, which are left out, so their figures are only a rough guide.", "Densities of states are of both spins, and are converged to about 5%, except beside narrow peaks and in dips. Those at the Fermi level are averaged over about 0.1 eV, so beside a steep edge they take in its tail.", "The empty d shell of Rb isn't projected on, though those of Ca, Sr and Ba are. So the other atoms' figures take in part of that weight, and can read up to about a fifth higher than they would beside one of those three.", "The rest of the states lies in shells that aren't named, such as most elements' outer s, or in no orbital, as between the atoms. Most metals' empty p shells aren't projected on, so their neighbours' counts and shares take in part of that weight.", "The d shell of Np is wide enough to take in part of the neighbours' states, so its weight in the filled states and at the Fermi level can be too high.", "These states are calculated without spin–orbit coupling, which would split Rb 4p.", "The remaining notes are on the crystal's structure and ground state.", "The ground state's moments on neptunium are the spins alone, without the orbital moments that spin–orbit coupling brings. The real moments on neptunium, and their order, may be quite different, or they may vanish.", "r²SCAN+U can choose the wrong magnetic order, or give one to a crystal that really has none."], "caution": "The crystal's structure or ground state is in some doubt; see the notes after the results.", "values": {"filled_shells": {"Rb 4p": {"electrons_per_atom": 6.0, "centre_eV": -11.44, "lower_mark_eV": -12.0, "upper_mark_eV": -11.1}, "Np 6d": {"electrons_per_atom": 1.1, "centre_eV": -6.16, "lower_mark_eV": -7.3, "upper_mark_eV": -5.2}, "Np 5f": {"electrons_per_atom": 3.8, "centre_eV": -1.49, "lower_mark_eV": -4.7, "upper_mark_eV": -0.4}, "F 2p": {"electrons_per_atom": 5.6, "centre_eV": -5.26, "lower_mark_eV": -6.4, "upper_mark_eV": -4.6}}, "states_at_the_fermi_level_per_eV_per_atom": 0.49, "mean_states_per_eV_per_atom_in_ranges_from_the_fermi_level": {"−1.5 to 0 eV": 0.23, "−0.3 to 0 eV": 0.17, "0 to 0.3 eV": 0.18, "0 to 1.5 eV": 0.036}, "shares_at_the_fermi_level_percent": {"Np 5f": 93, "F 2p": 6, "Np 6d": 1, "the rest": 1}, "states_at_the_fermi_level_per_eV_per_atom_of_its_element": {"Np 6d": 0.037, "Np 5f": 4.29, "F 2p": 0.043}}, "structure": {"cell": {"a": 6.919, "b": 7.725, "c": 8.239, "alpha": 63.21, "beta": 86.56, "gamma": 77.14}, "sites": [["Rb", "1a", 0, 0, 0], ["Rb", "2i", 0.02, 0.7118, 0.5848], ["Rb", "2i", 0.4955, 0.5085, 0.2375], ["Np", "2i", 0.492, 0.0019, 0.2504], ["F", "2i", 0.2624, 0.8136, 0.2911], ["F", "2i", 0.2715, 0.2864, 0.1903], ["F", "2i", 0.3084, 0.3105, 0.574], ["F", "2i", 0.3099, 0.7816, 0.8995], ["F", "2i", 0.3325, 0.9416, 0.538], ["F", "2i", 0.3486, 0.1392, 0.9436]], "relaxed_in": "r²SCAN+U (U = 1 eV on Np)", "starting_structure": "a calculated one from the Alexandria database"}, "ground_state": {"method": "r²SCAN+U", "program": "dft", "energy_above_hull_meV_per_atom": 49, "magnetic_order": "ferromagnetic", "kind_of_order_is_decided_in_this_method": false}, "notes_on_the_results": {"notes": ["Within 1.5 eV of the Fermi level the density of states, per eV and atom and averaged over about 0.1 eV, is highest (0.69) at −1.15 eV. It stays above half of that from −1.53 to −1.02 eV, which reaches beyond those 1.5 eV. Within 1.5 eV of the Fermi level it is lowest (0.000) at +0.90 eV.", "The remaining notes are on the crystal's structure and ground state.", "The crystal's relaxation moved far from the starting structure.", "The crystal's relaxation began in space group C2/m with 19 atoms in the primitive cell, and didn't keep that symmetry.", "The magnetic order is undecided, since the lowest states are too close to rank with confidence.", "The electrons with a U may settle in several states, and this is the lowest that a search found in this cell. An order of f orbitals can distort a crystal far more here than it really does.", "The crystal comes out as a metal with its U, which suits insulators: a U favours moments, and an order of charges or orbitals that would open a gap can be missed."]}, "run_times": {"this_property": ["r²SCAN+U single point with density of states (19 atoms, 180 k-points, 900-point k-mesh for the density of states, spin-polarised): 8.0 min on 16 vCPUs (Intel Xeon)."]}}